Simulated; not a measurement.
{"formula": "Ni6IrZn3", "space_group": "P2_1/m", "property": "magnetic ground state among collinear orders", "method": {"name": "r²SCAN", "program": "dft", "known_error": "On metals of V to Ni other than oxides and halides in our tests, it told rightly whether a magnet has a net moment or is an antiferromagnet in 82 of 96, made strong magnets' net moments 14% too large on average, and gave moments to 13 of 22 that have no magnetic order. Its competing phases and elements may have used any of our builds. Put on one zero, their energies agreed within 0.13 meV per atom in nine of ten, but about one magnetic run in fifty ended in another state."}, "notes": ["The moments are spins alone, and a site's is that within a sphere whose radius is about 0.4 of its atom's shortest bond.", "A label such as Ni1 counts that element's sites, in the structure's order.", "The values with spin–orbit coupling rest on a further run, with no atom moved and the spins started along c. All the others leave it out.", "Plain r²SCAN's moments in the antiferromagnetic metals that we tested were about right where the measured ones are large, but 1 to 2 μB too high where those are about 2 μB or less. Plain r²SCAN also gives moments, small or large, to many metals that have no magnetic order."], "caution": "Some of these results are doubtful; see the notes after them.", "values": {"magnetic_order": "antiferromagnetic", "kind_of_order_is_decided_in_this_method": false, "net_moment_μB_per_formula_unit": 0.0, "site_moments_μB": {"Ni1": [0.22, -0.22], "Ni2": [0.45, -0.45], "Ni3": [0.37, -0.37], "Ni4": [0.16, -0.16], "Ni5": [0.3, -0.3], "Ni6": [0.4, -0.4], "Ir": [0.39, -0.39]}, "with_spin_orbit": {"sizes_of_spin_moments_μB": {"Ni": {"from": 0.14, "to": 0.4}, "Ir": 0.32}}, "without_it_on_the_same_k_points": {"sizes_of_spin_moments_μB": {"Ni": {"from": 0.16, "to": 0.45}, "Ir": 0.39}}, "list_of_orders": [{"order": "the ground state's order (spins opposed in all of the Ni1–Ni2 pairs at 2.51 Å, none at 2.53 Å and all of the Ni3–Ni5 pairs at 3.42 Å)", "energy_meV_per_magnetic_atom": -2.3}, {"order": "spins opposed in none of the Ni1–Ni2 pairs at 2.51 Å, none at 2.53 Å and all of the Ni3–Ni5 pairs at 3.42 Å", "energy_meV_per_magnetic_atom": -1.9}, {"order": "spins opposed in all of the Ni1–Ni2 pairs at 2.51 Å, none at 2.53 Å and none of the Ni3–Ni5 pairs at 3.42 Å", "energy_meV_per_magnetic_atom": 0.0}, {"order": "parallel spins", "energy_meV_per_magnetic_atom": 0}]}, "structure": {"cell": {"a": 7.842, "b": 3.658, "c": 8.043, "beta": 92.17}, "sites": [["Ni", "2e", 0.0494, 0.25, 0.4009], ["Ni", "2e", 0.1512, 0.25, 0.7008], ["Ni", "2e", 0.2546, 0.25, 0.0022], ["Ni", "2e", 0.4491, 0.25, 0.602], ["Ni", "2e", 0.6504, 0.25, 0.1983], ["Ni", "2e", 0.8478, 0.25, 0.7936], ["Ir", "2e", 0.9488, 0.25, 0.1031], ["Zn", "2e", 0.3519, 0.25, 0.3052], ["Zn", "2e", 0.5489, 0.25, 0.8979], ["Zn", "2e", 0.7515, 0.25, 0.4918]], "relaxed_in": "r²SCAN", "starting_structure": "a calculated one from the Alexandria database"}, "ground_state": {"method": "r²SCAN", "program": "dft", "energy_above_hull_meV_per_atom": 22}, "notes_on_the_results": {"notes": ["By their coarse meshes of k-points, the list's energies can be several meV off.", "The magnetic order is undecided, since the lowest states are too close to rank with confidence. One of them has a net moment of 1.6 μB per formula unit, and the values are for another. Spins are parallel out to 2.62 Å, and opposed in all of the Ni3–Ni5 pairs at 3.43 Å and in none of the Ni3–Ni6 pairs at 3.55 Å. That leaves out the Ni atoms with smaller moments. DFT often gives a metal weak moments that the real one lacks, so this one's may not be real.", "This is the lowest state found from 45 collinear starts. The list's distances and energies, per magnetic atom, are from rougher runs with fewer k-points, on the structure relaxed from parallel spins. With the two compared states relaxed and with the full k-points, this state lies 3.1 meV per magnetic atom below parallel spins. The list leaves out the state without moments, which lies at +2.0. The atoms that count as magnetic here are 2/3 of the Ni and all of the Ir."]}}